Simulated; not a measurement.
{"formula": "Ti2MoCo", "space_group": "P4/mmm", "property": "relaxed structure and formation energy", "method": {"name": "r²SCAN", "program": "dft", "known_error": "On magnetic metals in our tests, it missed measured formation enthalpies by 0.08 eV per atom and volumes by 2% on average. Its competing phases and elements may have used any of our builds. Put on one zero, their energies agreed within 0.13 meV per atom in nine of ten, but about one magnetic run in fifty ended in another state."}, "notes": ["A learned potential took the relaxation's first steps, and DFT finished it. No distortion of lower symmetry was looked for, except any that an order of spins or orbitals brings, so the crystal may be unstable against one.", "The hull is built from a list of measured and predicted phases of these elements, in the same method. Most of those were relaxed by a learned potential and then loosely by DFT, which in a few left the potential's cell as it was.", "In our tests the cohesive energies of 22 transition metals missed by 0.4 eV per atom on average, and a compound carries its elements' errors in proportion.", "The states at the Fermi level are averaged over about 0.1 eV.", "The formation energy is relative to ω-Ti (lower in r²SCAN than its usual form), bcc Mo and ferromagnetic fcc Co (lower in r²SCAN than its usual form).", "r²SCAN puts the magnetic metals Cr, Fe and Co too low in energy beside many of their compounds, so one that has been made can seem unstable, most of all where that element is among its competing phases. In our tests, the formation energies of CoSb, Co₂P, Zr₂Co, HfCo₂, FeGe, FeSi and Cr₃Si lay about 0.1 to 0.2 eV per atom above measured ones, but those of Pt's alloys with Cr or Fe (CrPt₃, FePt, FePt₃ and Fe₃Pt) lay about as far below.", "r²SCAN can give a metal moments that are too large, or that the real one lacks, and can choose the wrong order."], "caution": "Some of these results are doubtful; see the notes after them.", "values": {"formation_energy_eV_per_atom": -0.217, "energy_above_hull_meV_per_atom": 46, "cohesive_energy_eV_per_atom": 5.15, "band_gap_eV": 0.0, "states_at_fermi_level_per_eV_per_atom": 0.79, "unenhanced_sommerfeld_coefficient_mJ_per_K2_per_mol_of_atoms": 1.86, "density_g_per_cm3": 7.17, "volume_Å3_per_atom": 14.52, "magnetic_order": "antiferromagnetic", "kind_of_order_is_decided_in_this_method": false, "net_moment_μB_per_formula_unit": 0.0, "dimensions_of_bonding": 3, "is_polar": false, "nearest_neighbours_Å": {"Ti–Co": 2.63, "Ti–Mo": 2.69}, "neighbours": {"Ti": "4 Co at 2.63 Å, 4 Mo at 2.69 Å and 6 Ti (1 at 2.97, 4 at 3.08 and 1 at 3.16 Å)", "Mo": "8 Ti at 2.69 Å, 2 Co at 3.07 Å and 4 Mo at 3.08 Å", "Co": "8 Ti at 2.63 Å, 2 Mo at 3.07 Å and 4 Co at 3.08 Å"}, "lowest_mixture_of_other_formulas": [{"formula": "TiCo", "space_group": "Pm-3m", "share_of_atoms": 0.5, "formation_energy_eV_per_atom": -0.408, "structure_is_from": "the Materials Project"}, {"formula": "Ti3Mo2", "space_group": "R-3m", "share_of_atoms": 0.312, "formation_energy_eV_per_atom": -0.101, "structure_is_by_analogy": true}, {"formula": "TiMo2", "space_group": "I4/mmm", "share_of_atoms": 0.188, "formation_energy_eV_per_atom": -0.147, "structure_is_from": "OQMD"}], "energy_above_that_mixture_meV_per_atom": 46}, "structure": {"cell": {"a": 3.077, "c": 6.135}, "sites": [["Ti", "2g", 0, 0, 0.2578], ["Mo", "1c", 0.5, 0.5, 0], ["Co", "1d", 0.5, 0.5, 0.5]], "relaxed_in": "r²SCAN", "before_relaxation": {"source": "a calculated one from the Open Quantum Materials Database", "space_group": "P4/mmm", "cell": {"a": 3.072, "c": 6.111}, "sites": [["Ti", "2g", 0, 0, 0.2586], ["Mo", "1c", 0.5, 0.5, 0], ["Co", "1d", 0.5, 0.5, 0.5]]}}, "notes_on_the_results": {"notes": ["Another structure of this formula, one from the Materials Project in space group Fm-3m, lies 20 meV per atom above the crystal.", "The magnetic order is undecided, since the lowest states are too close to rank with confidence."]}, "run_times": {"relaxation_and_ground_state": ["The learned potential PET-OMat, first guess at the structure, which DFT may not use (4 atoms): 10 s on 4 vCPUs (AMD EPYC).", "r²SCAN single point, 11 runs: from 5 s (4 atoms, 512 k-points, light settings) to 31 s (16 atoms, 128 k-points, spin-polarised, light settings) on 4 vCPUs, summing to 2.9 min.", "r²SCAN single point, 2 runs (spin-polarised): 19 s (8 atoms, 1,800 k-points) and 40 s (16 atoms, 900 k-points) on 16 vCPUs (AMD EPYC).", "r²SCAN relaxation (4 atoms, 648 k-points, spin-polarised, 5 steps): 17 s on 4 vCPUs (AMD EPYC).", "r²SCAN relaxation, 2 runs (4 atoms, spin-polarised, 4 steps): 17 s (3,584 k-points) and 17 s (3,600 k-points) on 16 vCPUs (AMD EPYC).", "r²SCAN single point with band energies (16 atoms, 900 k-points, bands at 120 k-points, spin-polarised): 56 s on 16 vCPUs (AMD EPYC).", "Together these used 53 vCPU-minutes."]}}